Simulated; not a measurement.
{"formula": "CdAlSbS", "space_group": "R3m", "property": "point defect", "of": {"defect": "S on Sb's site"}, "method": {"name": "DD-RSH-CAM supercell at one k-point, with the atoms held where r²SCAN+rVV10 left them after a search in PBEsol, and corrected for its size", "program": "VASP 6.6.1, with our DFT code for the band gap and the permittivities, and pydefect 0.10.1 for the correction"}, "notes": ["Charges from +1 to −1 were calculated, in a supercell of 48 atoms whose images lie 11.2 Å apart. There, at one mean-value k-point, away from Γ, VASP relaxed eleven defect structures with PBEsol, and then, with r²SCAN+rVV10, the best at each charge that the defect held. A relaxation stops, often at its first step in the second functional, once it is predicted to gain under 4 meV more in the first or 8 meV in the second, and that gain is counted. One that runs out of steps may have up to 50 meV left. The size correction (after Kumagai and Oba) uses a static permittivity of 10.4 to 10.7 by axis.", "Only the nearest neighbours are listed, so longer bonds may be left out.", "A shallow level's depth isn't the hybrid's own, since the model takes its mass and permittivity from the study in r²SCAN.", "The remaining notes are on the crystal's structure and ground state.", "Without spin–orbit coupling, a narrow gap in r²SCAN+rVV10 of a compound of Sb, Te, Hg or Tl can be too wide as well as too narrow.", "With spin–orbit coupling a gap in r²SCAN+rVV10 is usually too narrow, so it needn't be nearer the real one than the gap without."], "caution": "Some of these results are doubtful; see the notes after them.", "values": {"host_band_gap_eV": 1.25, "stable_charges": [1, 0], "transition_levels": [{"charges": "+1/0", "above_valence_band_eV": 1.23, "below_conduction_band_eV": 0.02, "kind": "shallow donor"}]}, "structure": {"cell": {"a": 4.267, "c": 20.548}, "sites": [["Cd", "3a", 0, 0, 0], ["Al", "3a", 0, 0, 0.4883], ["Sb", "3a", 0, 0, 0.8657], ["S", "3a", 0, 0, 0.3769]], "relaxed_in": "r²SCAN+rVV10", "starting_structure": "a calculated one, made by putting other elements into a structure from the Materials Project or the Crystallography Open Database and relaxing it with the learned potential PET-OMat"}, "ground_state": {"method": "r²SCAN+rVV10", "program": "our DFT code", "energy_above_hull_meV_per_atom": 36, "magnetic_order": "none"}, "notes_on_the_results": {"notes": ["VASP then ran DD-RSH-CAM on two of the defect's structures and on the perfect cell, with the atoms held. Those are the states that were stable in r²SCAN or might become so, and the hybrid hasn't tested any other charge. The valence-band top is the perfect cell's highest level, moved by r²SCAN's step from its k-point to the true top, and the gap of 1.3 eV is DD-RSH-CAM's by our DFT code. These values leave out spin–orbit coupling, which narrows the ground state's gap by 0.20 eV. DD-RSH-CAM's share of exact exchange falls from 100% at short range to 13% at long range, which is the inverse of the crystal's electronic permittivity, and is half way between at 0.4 Å.", "As the Fermi level rises through the gap, the defect's charge goes from +1 to 0. (+1/0) is shallow: no deeper state of its electron was found, and a hydrogen-like model with a calculated band mass of 0.18 free-electron masses binds it by roughly 0.022 eV. No negative state was found to be stable in the gap.", "Counting from the valence-band top, the study from r²SCAN+rVV10's energies, in HSE06's gap of 1.0 eV, has (+1/0) shallow, about 0.022 eV from the conduction-band bottom by a hydrogen-like model.", "At a charge of +1, it has 3 Al at 2.41 to 2.44 Å and 1 Cd at 2.88 Å, where Sb had 3 Al at 2.62 Å and 1 Cd at 2.76 Å.", "In DD-RSH-CAM some of the charge is in a band at a charge of 0, so that state is left out.", "At a charge of −1 the extra electrons spread widely from each of the search's usual starting structures that settled in PBEsol, whose conduction band lies too low. So four distorted starting structures were relaxed again at a k-point where that band lies 0.67 eV higher. The lowest structure that kept those electrons localised was relaxed in r²SCAN+rVV10 at the usual k-point, and kept them there too.", "These further numbers aren't settled. A state at a charge of 0 isn't counted, since some of the charge is in a band. If it is counted, then by DD-RSH-CAM's own states, at +1 and 0, (+1/0) lies 0.44 eV inside the conduction band. The energy of so spread an electron depends on the cell. At its one k-point, the perfect crystal's lowest empty level lies 0.86 eV above the conduction-band bottom, and the electron gains up to 0.22 eV by exchange with itself."], "on_the_method": {"known_error": "This sort of defect wasn't checked systematically, but donors' levels deeper than 0.1 eV were 0.4 eV from measured ones on average, and anion vacancies' 0.2 eV."}}, "run_times": {"this_property": ["Our DFT code, r²SCAN DFPT permittivity and Born charges with their ground state (4 atoms, 392 k-points, further k-points of its own for the field's response): 1.9 min on 4 vCPUs (Intel Xeon 6975P-C).", "Our DFT code, RPA@r²SCAN dielectric matrix at one q-point with its ground state (4 atoms, 4 k-points, 969 empty bands, 150 eV screening cutoff): 6 s on 16 vCPUs (AMD EPYC).", "Our DFT code, DD-RSH-CAM single point (4 atoms, 196 k-points): 35 s on 16 vCPUs (AMD EPYC).", "Our DFT code, DD-RSH-CAM's screened stand-in single point with band energies (4 atoms, 196 k-points, bands at 1 k-point): 48 s on 16 vCPUs (AMD EPYC).", "Our DFT code, r²SCAN single point, 2 runs (4 atoms): 5 s (108 k-points) and 8 s (392 k-points) on 4 vCPUs.", "Our DFT code, r²SCAN single point with band energies, 4 runs (4 atoms, 242 k-points): from 4 s (bands at 12 k-points) to 12 s (bands at 150 k-points) on 4 vCPUs, summing to 28 s.", "Our DFT code, HSE06 single point with band energies (4 atoms, 196 k-points, bands at 1 k-point): 20 s on 16 vCPUs (AMD EPYC 9R45).", "Our DFT code, r²SCAN single point with band energies (4 atoms, 196 k-points, bands at 4 k-points): 3 s on 4 vCPUs (Intel Xeon 6975P-C).", "Our DFT code, r²SCAN DFPT Γ-point phonons, permittivity and Born charges with their ground state (4 atoms, 392 k-points, further k-points of its own for the field's response): 3.9 min on 4 vCPUs (Intel Xeon Platinum 8259CL).", "pydefect, finite-size charge corrections, 12 runs: 2 to 4 s each on 4 vCPUs (AMD EPYC), summing to 33 s.", "Its runs, timed or not, include those on the perfect crystal, and the semilocal search for the defect's structures."]}}